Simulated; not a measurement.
{"formula": "Pd2Si", "space_group": "P-62m", "property": "dilute substitutional solute", "of": {"solute": "Au"}, "method": {"name": "r²SCAN supercell, relaxed in a fixed cell and corrected for its strain", "program": "dft", "known_error": "In pure non-magnetic metals, plain r²SCAN missed 22 measured heats of solution by 0.13 eV on average and up to 0.5, 32 changes of volume by 0.6 Å³ and up to 3.8, with transition metals' the worst, and 18 bindings with a vacancy by 0.07 eV and up to 0.2, and all three heats at saturation were 0.3 to 0.7 eV too high; no compound was checked."}, "notes": ["One atom of Au took the place of one of Pd or Si in a supercell of 54 atoms that repeats every 9.5 Å, and the atoms were relaxed in the fixed cell. Each of four unlike sites was calculated.", "An element's sites are numbered in the order in which the structure lists them."], "values": {"replaces": "Pd", "site": ["Pd", "3f", 0.3937, 0, 0], "heat_of_solution_from_its_element_eV": -0.07, "chemical_potential_of_the_replaced_atom_for_that_heat_from_its_element_eV": -1.02, "heat_of_solution_at_saturation_eV": -0.04, "change_of_volume_Å3_per_solute_atom": 2.8}, "structure": {"cell": {"a": 6.463, "c": 3.51}, "sites": [["Pd", "3f", 0.3937, 0, 0], ["Pd", "3g", 0.7355, 0, 0.5], ["Si", "1a", 0, 0, 0], ["Si", "2d", "1/3", "2/3", 0.5]], "relaxed_in": "r²SCAN", "starting_structure": "a measured one from the Crystallography Open Database"}, "ground_state": {"method": "r²SCAN", "program": "dft", "energy_above_hull_meV_per_atom": 0, "magnetic_order": "none"}, "notes_on_the_results": {"notes": ["Its heat of solution on Pd1 is −0.07 eV, counted from fcc Au (space group Fm-3m), so dissolving it gives off heat. That is for the growth of the host that favours the solute most, with a chemical potential, counted from the element at 0 K, of −1.02 eV for Pd, in equilibrium with elemental Si. The heat would be 0.15 eV on Pd2, 0.34 eV on Si2 and 2.13 eV on Si1, in the growth that favours each. So those differences needn't be site preferences. The Au prefers the site of Pd1 to that of Si2 by 1.69 eV where the host is grown poorest in Pd, and the site of Si2 to that of Pd1 by 0.23 eV where it is poorest in Si. At saturation the heat on Pd1 is −0.04 eV, with chemical potentials, counted from the elements at 0 K, of −0.02 eV for Au and −1.02 eV for Pd, in equilibrium with elemental Si and solid Au₄Si from OQMD. That heat depends on how stable solid Au₄Si really is, for which only a predicted structure was used. With little or no cost even then, it may dissolve far beyond the dilute limit, or form a compound that isn't listed.", "With the Au on Pd1, relaxing moves the nearest atoms: 5 Si by 0.08 Å outwards on average; 6 Pd by 0.01 Å inwards on average. The Au stays on the site, and as nearest neighbours has 5 Si at 2.63 to 2.73 Å and 6 Pd at 2.79 to 2.85 Å. By the cell's stress and the host's bulk modulus, each atom of Au would swell the crystal by 2.8 Å³, or 20% of a mean atom's volume. This state has no moments, and no run started with one on the solute.", "On Pd2 the Au would change the volume by +3.3 Å³, and has 4 Si at 2.48 to 2.54 Å and 6 Pd at 2.80 to 2.87 Å. On Si2 it would change the volume by +11.0 Å³, and has 1 Si at 2.59 Å and 9 Pd at 2.62 to 2.89 Å. On Si1 it would change the volume by +11.8 Å³, and has 9 Pd at 2.63 to 2.69 Å.", "No site between the atoms was calculated. Each cell was relaxed again after the Au had been pushed 0.3 Å off its place, so that no symmetry could hold it. That gained no more than 0.02 eV. A lower form may still have been missed. Zero-point motion and the entropy of vibrations are left out."]}, "run_times": {"this_property": ["Choice of a supercell: 2 s on 16 vCPUs (AMD EPYC).", "r²SCAN single point, 3 runs (9 atoms, 1,458 k-points): 24 to 33 s each on 4 vCPUs, summing to 87 s.", "r²SCAN single point, 8 runs (54 atoms): from 49 s (3×3×3 k-mesh, spin-polarised) to 4.3 min (243 k-points) on 16 vCPUs (AMD EPYC), summing to 18 min.", "r²SCAN relaxation in a fixed cell, 12 runs (54 atoms, 3×3×3 k-mesh): from 39 s (5 steps) to 2.3 min (8 steps) on 16 vCPUs (AMD EPYC), summing to 16 min.", "Together these used 9.1 vCPU-hours.", "Its runs, timed or not, include those on the perfect crystal, but not any shared ones behind its elements' energies and its competing phases."]}}